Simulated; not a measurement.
{"formula": "La2Ni4AlSi", "space_group": "P-3m1", "property": "orbital make-up of the electronic states", "method": {"name": "r²SCAN, with Löwdin's projections of the states", "program": "our DFT code", "known_error": "In our tests on 61 crystals, our DFT code and VASP agreed within 0.05 eV on a centre and 1 point on a share nine times in ten, but another choice of orbitals often changes a share by 10 to 60% of itself, and typically moves a centre by 0.1 eV, or by 0.3 for an early metal's d and 0.7 for a metal's p."}, "notes": ["Our DFT code projects the states on free atoms' orbitals, made orthogonal by Löwdin's method, and our own script averages over energy, so counts and shares are approximate.", "A shell's centre is the mean energy of the middle 80% of its filled states, over all its element's atoms, and its marks are the means around their 10% and 90% points. Its count includes its share of the bonds, so a formally empty shell has one too.", "Energies are from the Fermi level, and states are counted down to −12 eV, or −17 for La 5d, Al 3p and Si 3p. A shell may have gaps between its marks, so its centre is a mean and needn't be a level. Weight in a distant band can pull a mark far out, and the centre too.", "Densities of states are of both spins, and are converged to about 5%, except beside narrow peaks and in dips. Those at the Fermi level are averaged over about 0.1 eV, so beside a steep edge they take in its tail.", "The rest of the states lies in shells that aren't named, such as most elements' outer s, or in no orbital, as between the atoms. Most metals' empty p shells aren't projected on, so their neighbours' counts and shares take in part of that weight.", "The d shell of La is wide enough to take in part of the neighbours' states, so its weight in the filled states and at the Fermi level can be too high.", "The f shell of La is empty in the free atom, so its count is mixed in from other states, and its weight in the filled states and at the Fermi level depends much on the projection."], "values": {"filled_shells": {"La 5d": {"electrons_per_atom": 2.2, "centre_eV": -2.43, "lower_mark_eV": -6.0, "upper_mark_eV": -0.4}, "La 4f": {"electrons_per_atom": 0.2, "centre_eV": -1.75, "lower_mark_eV": -3.9, "upper_mark_eV": -0.3}, "Ni 3d": {"electrons_per_atom": 8.9, "centre_eV": -2.01, "lower_mark_eV": -3.4, "upper_mark_eV": -1.0}, "Al 3p": {"electrons_per_atom": 2.4, "centre_eV": -2.79, "lower_mark_eV": -5.2, "upper_mark_eV": -0.4}, "Si 3p": {"electrons_per_atom": 3.1, "centre_eV": -3.43, "lower_mark_eV": -5.4, "upper_mark_eV": -0.7}}, "states_at_the_fermi_level_per_eV_per_atom": 0.74, "mean_states_per_eV_per_atom_in_ranges_from_the_fermi_level": {"−1.5 to 0 eV": 1.29, "−0.3 to 0 eV": 0.69, "0 to 0.3 eV": 0.74, "0 to 1.5 eV": 0.74}, "shares_at_the_fermi_level_percent": {"Ni 3d": 36, "La 5d": 26, "Al 3p": 13, "Si 3p": 8, "La 4f": 3, "the rest": 13}, "states_at_the_fermi_level_per_eV_per_atom_of_its_element": {"La 5d": 0.77, "La 4f": 0.092, "Ni 3d": 0.54, "Al 3p": 0.77, "Si 3p": 0.5}}, "structure": {"cell": {"a": 4.091, "c": 9.921}, "sites": [["La", "2d", "1/3", "2/3", 0.2513], ["Ni", "2d", "1/3", "2/3", 0.5402], ["Ni", "2d", "1/3", "2/3", 0.9537], ["Al", "1a", 0, 0, 0], ["Si", "1b", 0, 0, 0.5]], "relaxed_in": "r²SCAN", "starting_structure": "a calculated one from the Open Quantum Materials Database"}, "ground_state": {"method": "r²SCAN", "program": "our DFT code", "energy_above_hull_meV_per_atom": 25, "magnetic_order": "none"}, "notes_on_the_results": {"notes": ["Within 1.5 eV of the Fermi level the density of states, per eV and atom and averaged over about 0.1 eV, is highest (3.32) at −1.25 eV. It stays above half of that from −1.58 to −1.07 eV, which reaches beyond those 1.5 eV. Within 1.5 eV of the Fermi level it is lowest (0.36) at +1.05 eV."]}, "run_times": {"this_property": ["Our DFT code, r²SCAN single point with density of states (8 atoms, 400 k-points, 2,527-point k-mesh for the density of states): 16 s on 16 vCPUs (AMD EPYC)."]}}